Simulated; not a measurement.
{"material": "amorphous Ga₀.₉Sc₀.₁O₁.₅ on GaN", "family": "amorphous insulators on GaN and silicon carbide", "design": {"channel": "GaN", "host": "Ga", "guest": "Sc", "share": 0.1, "nitrogen": 0}, "what": "one periodic stack of amorphous Ga₀.₉Sc₀.₁O₁.₅ and GaN(0001), with two interfaces", "formula": "Ga165Sc5H18N120O84", "method": "Quenched from the melt with the learned potential PET-MAD, and partly relaxed in r²SCAN with the channel's inner planes held. The barriers use this stack's line-up, HSE06 edges for the channel, and dielectric-dependent PBE0 edges for the vibrating glass. The channel is two mirrored halves, whose backs are capped with hydrogen and face each other across a gap.", "check_against_measurements": {"summary": "Barriers for holes were compared with 18 photoemission values from three groups, mostly of simple oxides on GaN. A change of insulator within one group's values was 0.63 eV off, against 1.03 eV for predicting no change, but among the metal oxides alone it was hardly better than predicting no change. Barriers for electrons failed the same check (1.6 eV off, no better than no change), and oxynitrides, the interface's own dipole and the other properties are unchecked.", "properties": {"barrier for holes": {"bar": "missed, with an error in a change of 0.63 eV, where 0.5 was allowed and predicting no change gives 1.03", "least_change_taken_as_resolved": "0.65 eV"}}, "failed": {"barrier for electrons": "an error in a change of 1.63 eV, against a bar of 0.50 and 1.60 for predicting no change"}}, "known_limit": "Against 12 measured cases on GaN and SiC, ten of this method's conduction edges were within about 0.8 eV, as often high as low. MgO's was about 3 eV too low, and that of an oxide of Al and Ti 1.5 eV too high. So a change in the barrier for electrons between insulators was no better than predicting none.", "caveats": ["By our own rule, a cell is partly crystallised if its cations' strongest Bragg peak is over half a perfect crystal's. Glassy ones have 0.15 to 0.4 of it, and some lie between.", "The hybrid's gaps of these glasses can miss those of real films by about 2 eV either way. Silica's is 9.9 eV against a measured 8.9 (Afanas'ev and Stesmans, 2000), and MgO's barriers on GaN are 2.3 eV for holes and 0.1 for electrons, against a measured 1.2 and 2.8 (Supardan and colleagues, 2019)."], "against_photoemission": "This very pair wasn't compared. In the check's Ga₂O₃ on GaN, the insulator's conduction edge over the channel's valence edge is 0.38 eV below one group's measured value, and the barrier for holes is within 0.1 eV of one group's measured value. This design may miss by another amount.", "quench_ps": 13.8, "partly_crystallised": false, "strongest_bragg_peak_of_the_cations": 0.293, "barriers_ev": {"electrons": 0.535, "holes": 1.178}, "r2scan_gap_at_one_k_point_ev": 2.35, "largest_force_left_ev_angstrom": 0.114, "structure_from_learned_potential": {"lattice_angstrom": [[9.567, 5.524, 0.0], [-9.567, 5.524, 0.0], [0.0, 0.0, 46.174]], "sites_fractional": [["Ga", 0.9946, 0.4959, 0.607], ["Ga", 0.1644, 0.8325, 0.6068], ["Ga", 0.9951, 0.9975, 0.6077], ["Ga", 0.1632, 0.3346, 0.609], ["Ga", 0.3284, 0.6656, 0.6077], ["Ga", 0.3315, 0.168, 0.6071], ["Ga", 0.4941, 0.4957, 0.608], ["Ga", 0.6622, 0.8235, 0.6064], ["Ga", 0.5016, 0.9993, 0.6084], ["Ga", 0.6576, 0.3266, 0.6084], ["Ga", 0.8289, 0.6575, 0.6068], ["Ga", 0.8301, 0.16, 0.6075], ["N", 0.1613, 0.6641, 0.5936], ["N", 0.3343, 0.0003, 0.5944], ["N", 0.1613, 0.1659, 0.5943], ["N", 0.3293, 0.4993, 0.5942], ["N", 0.4978, 0.8309, 0.5937], ["N", 0.4954, 0.3318, 0.5931], ["N", 0.6629, 0.6592, 0.593], ["N", 0.8285, 0.9935, 0.594], ["N", 0.6665, 0.1644, 0.594], ["N", 0.827, 0.4908, 0.5933], ["N", 0.995, 0.8306, 0.5941], ["N", 0.9952, 0.329, 0.5938], ["Ga", 0.1661, 0.6662, 0.5514], ["Ga", 0.3342, 0.0005, 0.5517], ["Ga", 0.1661, 0.1671, 0.5518], ["Ga", 0.3329, 0.4998, 0.5518], ["Ga", 0.4996, 0.8333, 0.5515], ["Ga", 0.4999, 0.3336, 0.5513], ["Ga", 0.666, 0.6652, 0.5512], ["Ga", 0.8328, 0.9992, 0.5514], ["Ga", 0.6668, 0.1667, 0.5517], ["Ga", 0.8324, 0.4983, 0.5514], ["Ga", 0.999, 0.8329, 0.5515], ["Ga", 0.9997, 0.3329, 0.5517], ["N", 0.0, 0.5, 0.5375], ["N", 0.1667, 0.8333, 0.5375], ["N", 0.0, 0.0, 0.5375], ["N", 0.1667, 0.3333, 0.5375], ["N", 0.3333, 0.6667, 0.5375], ["N", 0.3333, 0.1667, 0.5375], ["N", 0.5, 0.5, 0.5375], ["N", 0.6667, 0.8333, 0.5375], ["N", 0.5, 0.0, 0.5375], ["N", 0.6667, 0.3333, 0.5375], ["N", 0.8333, 0.6667, 0.5375], ["N", 0.8333, 0.1667, 0.5375], ["Ga", 0.0, 0.5, 0.4952], ["Ga", 0.1667, 0.8333, 0.4952], ["Ga", 0.0, 0.0, 0.4952], ["Ga", 0.1667, 0.3333, 0.4952], ["Ga", 0.3333, 0.6667, 0.4952], ["Ga", 0.3333, 0.1667, 0.4952], ["Ga", 0.5, 0.5, 0.4952], ["Ga", 0.6667, 0.8333, 0.4952], ["Ga", 0.5, 0.0, 0.4952], ["Ga", 0.6667, 0.3333, 0.4952], ["Ga", 0.8333, 0.6667, 0.4952], ["Ga", 0.8333, 0.1667, 0.4952], ["N", 0.1667, 0.6667, 0.4813], ["N", 0.3333, 1.0, 0.4813], ["N", 0.1667, 0.1667, 0.4813], ["N", 0.3333, 0.5, 0.4813], ["N", 0.5, 0.8333, 0.4813], ["N", 0.5, 0.3333, 0.4813], ["N", 0.6667, 0.6667, 0.4813], ["N", 0.8333, 1.0, 0.4813], ["N", 0.6667, 0.1667, 0.4813], ["N", 0.8333, 0.5, 0.4813], ["N", 0.0, 0.8333, 0.4813], ["N", 1.0, 0.3333, 0.4813], ["Ga", 0.1667, 0.6667, 0.4389], ["Ga", 0.3333, 1.0, 0.4389], ["Ga", 0.1667, 0.1667, 0.4389], ["Ga", 0.3333, 0.5, 0.4389], ["Ga", 0.5, 0.8333, 0.4389], ["Ga", 0.5, 0.3333, 0.4389], ["Ga", 0.6667, 0.6667, 0.4389], ["Ga", 0.8333, 1.0, 0.4389], ["Ga", 0.6667, 0.1667, 0.4389], ["Ga", 0.8333, 0.5, 0.4389], ["Ga", 0.0, 0.8333, 0.4389], ["Ga", 1.0, 0.3333, 0.4389], ["N", 0.0, 0.5, 0.425], ["N", 0.1667, 0.8333, 0.425], ["N", 0.0, 0.0, 0.425], ["N", 0.1667, 0.3333, 0.425], ["N", 0.3333, 0.6667, 0.425], ["N", 0.3333, 0.1667, 0.425], ["N", 0.5, 0.5, 0.425], ["N", 0.6667, 0.8333, 0.425], ["N", 0.5, 0.0, 0.425], ["N", 0.6667, 0.3333, 0.425], ["N", 0.8333, 0.6667, 0.425], ["N", 0.8333, 0.1667, 0.425], ["Ga", 0.0, 0.5, 0.3827], ["Ga", 0.1667, 0.8333, 0.3827], ["Ga", 0.0, 0.0, 0.3827], ["Ga", 0.1667, 0.3333, 0.3827], ["Ga", 0.3333, 0.6667, 0.3827], ["Ga", 0.3333, 0.1667, 0.3827], ["Ga", 0.5, 0.5, 0.3827], ["Ga", 0.6667, 0.8333, 0.3827], ["Ga", 0.5, 0.0, 0.3827], ["Ga", 0.6667, 0.3333, 0.3827], ["Ga", 0.8333, 0.6667, 0.3827], ["Ga", 0.8333, 0.1667, 0.3827], ["N", 0.1667, 0.6667, 0.3688], ["N", 0.3333, 1.0, 0.3688], ["N", 0.1667, 0.1667, 0.3688], ["N", 0.3333, 0.5, 0.3688], ["N", 0.5, 0.8333, 0.3688], ["N", 0.5, 0.3333, 0.3688], ["N", 0.6667, 0.6667, 0.3688], ["N", 0.8333, 1.0, 0.3688], ["N", 0.6667, 0.1667, 0.3688], ["N", 0.8333, 0.5, 0.3688], ["N", 0.0, 0.8333, 0.3688], ["N", 1.0, 0.3333, 0.3688], ["H", 0.3333, 1.0, 0.3467], ["H", 0.1667, 0.1667, 0.3467], ["H", 0.3333, 0.5, 0.3467], ["H", 0.5, 0.8333, 0.3467], ["H", 0.6667, 0.6667, 0.3467], ["H", 0.6667, 0.1667, 0.3467], ["H", 0.8333, 0.5, 0.3467], ["H", 0.0, 0.8333, 0.3467], ["H", 1.0, 0.3333, 0.3467], ["Ga", 0.9999, 0.5004, 0.0002], ["Ga", 0.1683, 0.8442, 0.0003], ["Ga", 0.9979, 0.0011, 0.9972], ["Ga", 0.1713, 0.3365, 0.0006], ["Ga", 0.3314, 0.6739, 0.9993], ["Ga", 0.3333, 0.1722, 0.9985], ["Ga", 0.4974, 0.5004, 0.0013], ["Ga", 0.6685, 0.8327, 0.998], ["Ga", 0.5142, 0.0249, 0.0008], ["Ga", 0.6597, 0.3216, 0.0018], ["Ga", 0.831, 0.6607, 0.0006], ["Ga", 0.8417, 0.1685, 0.0016], ["N", 0.1645, 0.6731, 0.0136], ["N", 0.3395, 0.0085, 0.0134], ["N", 0.1634, 0.1654, 0.0137], ["N", 0.3344, 0.5089, 0.0144], ["N", 0.5031, 0.8436, 0.0104], ["N", 0.4992, 0.3338, 0.0143], ["N", 0.6665, 0.6677, 0.0138], ["N", 0.8335, 0.9972, 0.0133], ["N", 0.6807, 0.17, 0.0177], ["N", 0.8297, 0.4926, 0.0138], ["N", 0.9966, 0.8339, 0.0129], ["N", 0.0054, 0.3373, 0.0142], ["Ga", 0.1664, 0.6675, 0.056], ["Ga", 0.3344, 0.0016, 0.056], ["Ga", 0.1658, 0.1659, 0.0557], ["Ga", 0.3332, 0.5011, 0.0563], ["Ga", 0.5009, 0.8349, 0.0551], ["Ga", 0.4994, 0.333, 0.0563], ["Ga", 0.6667, 0.6671, 0.056], ["Ga", 0.8337, 0.9992, 0.0557], ["Ga", 0.6685, 0.1669, 0.0582], ["Ga", 0.833, 0.4987, 0.0562], ["Ga", 0.9994, 0.834, 0.0557], ["Ga", 0.0008, 0.3339, 0.0563], ["N", 0.0, 0.5, 0.0701], ["N", 0.1667, 0.8333, 0.0701], ["N", 0.0, 0.0, 0.0701], ["N", 0.1667, 0.3333, 0.0701], ["N", 0.3333, 0.6667, 0.0701], ["N", 0.3333, 0.1667, 0.0701], ["N", 0.5, 0.5, 0.0701], ["N", 0.6667, 0.8333, 0.0701], ["N", 0.5, 0.0, 0.0701], ["N", 0.6667, 0.3333, 0.0701], ["N", 0.8333, 0.6667, 0.0701], ["N", 0.8333, 0.1667, 0.0701], ["Ga", 0.0, 0.5, 0.1125], ["Ga", 0.1667, 0.8333, 0.1125], ["Ga", 0.0, 0.0, 0.1125], ["Ga", 0.1667, 0.3333, 0.1125], ["Ga", 0.3333, 0.6667, 0.1125], ["Ga", 0.3333, 0.1667, 0.1125], ["Ga", 0.5, 0.5, 0.1125], ["Ga", 0.6667, 0.8333, 0.1125], ["Ga", 0.5, 0.0, 0.1125], ["Ga", 0.6667, 0.3333, 0.1125], ["Ga", 0.8333, 0.6667, 0.1125], ["Ga", 0.8333, 0.1667, 0.1125], ["N", 0.1667, 0.6667, 0.1264], ["N", 0.3333, 1.0, 0.1264], ["N", 0.1667, 0.1667, 0.1264], ["N", 0.3333, 0.5, 0.1264], ["N", 0.5, 0.8333, 0.1264], ["N", 0.5, 0.3333, 0.1264], ["N", 0.6667, 0.6667, 0.1264], ["N", 0.8333, 1.0, 0.1264], ["N", 0.6667, 0.1667, 0.1264], ["N", 0.8333, 0.5, 0.1264], ["N", 0.0, 0.8333, 0.1264], ["N", 1.0, 0.3333, 0.1264], ["Ga", 0.1667, 0.6667, 0.1687], ["Ga", 0.3333, 1.0, 0.1687], ["Ga", 0.1667, 0.1667, 0.1687], ["Ga", 0.3333, 0.5, 0.1687], ["Ga", 0.5, 0.8333, 0.1687], ["Ga", 0.5, 0.3333, 0.1687], ["Ga", 0.6667, 0.6667, 0.1687], ["Ga", 0.8333, 1.0, 0.1687], ["Ga", 0.6667, 0.1667, 0.1687], ["Ga", 0.8333, 0.5, 0.1687], ["Ga", 0.0, 0.8333, 0.1687], ["Ga", 1.0, 0.3333, 0.1687], ["N", 0.0, 0.5, 0.1826], ["N", 0.1667, 0.8333, 0.1826], ["N", 0.0, 0.0, 0.1826], ["N", 0.1667, 0.3333, 0.1826], ["N", 0.3333, 0.6667, 0.1826], ["N", 0.3333, 0.1667, 0.1826], ["N", 0.5, 0.5, 0.1826], ["N", 0.6667, 0.8333, 0.1826], ["N", 0.5, 0.0, 0.1826], ["N", 0.6667, 0.3333, 0.1826], ["N", 0.8333, 0.6667, 0.1826], ["N", 0.8333, 0.1667, 0.1826], ["Ga", 0.0, 0.5, 0.225], ["Ga", 0.1667, 0.8333, 0.225], ["Ga", 0.0, 0.0, 0.225], ["Ga", 0.1667, 0.3333, 0.225], ["Ga", 0.3333, 0.6667, 0.225], ["Ga", 0.3333, 0.1667, 0.225], ["Ga", 0.5, 0.5, 0.225], ["Ga", 0.6667, 0.8333, 0.225], ["Ga", 0.5, 0.0, 0.225], ["Ga", 0.6667, 0.3333, 0.225], ["Ga", 0.8333, 0.6667, 0.225], ["Ga", 0.8333, 0.1667, 0.225], ["N", 0.1667, 0.6667, 0.2389], ["N", 0.3333, 1.0, 0.2389], ["N", 0.1667, 0.1667, 0.2389], ["N", 0.3333, 0.5, 0.2389], ["N", 0.5, 0.8333, 0.2389], ["N", 0.5, 0.3333, 0.2389], ["N", 0.6667, 0.6667, 0.2389], ["N", 0.8333, 1.0, 0.2389], ["N", 0.6667, 0.1667, 0.2389], ["N", 0.8333, 0.5, 0.2389], ["N", 0.0, 0.8333, 0.2389], ["N", 1.0, 0.3333, 0.2389], ["H", 0.3333, 1.0, 0.2609], ["H", 0.1667, 0.1667, 0.2609], ["H", 0.3333, 0.5, 0.2609], ["H", 0.5, 0.8333, 0.2609], ["H", 0.6667, 0.6667, 0.2609], ["H", 0.6667, 0.1667, 0.2609], ["H", 0.8333, 0.5, 0.2609], ["H", 0.0, 0.8333, 0.2609], ["H", 1.0, 0.3333, 0.2609], ["O", 0.1315, 0.0593, 0.841], ["Ga", 0.4678, 0.3208, 0.6722], ["O", 0.6658, 0.0503, 0.9231], ["O", 0.4553, 0.1597, 0.693], ["O", 0.1009, 0.6675, 0.7513], ["O", 0.18, 0.8882, 0.9607], ["Ga", 0.804, 0.4903, 0.6754], ["Ga", 0.9151, 0.8336, 0.8901], ["Ga", 0.3245, 0.0165, 0.7161], ["O", 0.1578, 0.5865, 0.8018], ["Ga", 0.171, 0.0067, 0.6614], ["Ga", 0.9089, 0.5787, 0.9331], ["Ga", 0.0203, 0.1193, 0.8216], ["O", 0.6105, 0.7543, 0.7526], ["O", 0.9361, 0.81, 0.7435], ["Ga", 0.4706, 0.6973, 0.8252], ["Ga", 0.8036, 0.9933, 0.9383], ["Ga", 0.8075, 0.2389, 0.8361], ["O", 0.6113, 0.1704, 0.832], ["Ga", 0.6278, 0.0801, 0.7414], ["Ga", 0.2014, 0.4408, 0.8067], ["Ga", 0.2952, 0.2899, 0.7388], ["Ga", 0.0425, 0.9742, 0.7647], ["O", 0.8835, 0.3673, 0.8072], ["O", 0.1773, 0.532, 0.6972], ["Sc", 0.1577, 0.6832, 0.6724], ["Ga", 0.5269, 0.0147, 0.8969], ["O", 0.4837, 0.4851, 0.6481], ["O", 0.4408, 0.5913, 0.8602], ["O", 0.0872, 0.6716, 0.916], ["O", 0.9867, 0.0051, 0.9561], ["O", 0.6571, 0.8168, 0.8254], ["O", 0.9895, 0.5001, 0.6476], ["O", 0.2136, 0.6587, 0.8661], ["Sc", 0.6569, 0.6302, 0.9377], ["O", 0.6262, 0.2222, 0.7612], ["O", 0.8079, 0.4871, 0.7581], ["Ga", 0.465, 0.9804, 0.8343], ["O", 0.3103, 0.1724, 0.647], ["Ga", 0.7424, 0.9327, 0.8605], ["O", 0.6611, 0.455, 0.8599], ["O", 0.2581, 0.4346, 0.7461], ["O", 0.336, 0.6857, 0.7502], ["O", 0.7863, 0.6454, 0.7935], ["Ga", 0.4504, 0.1586, 0.7771], ["Ga", 0.9583, 0.7915, 0.7045], ["O", 0.8636, 0.3737, 0.865], ["Ga", 0.1646, 0.9213, 0.8255], ["Ga", 0.1592, 0.4946, 0.9437], ["O", 0.1347, 0.963, 0.7001], ["Sc", 0.0424, 0.5444, 0.8383], ["O", 0.8423, 0.1614, 0.9611], ["Ga", 0.4198, 0.8192, 0.7211], ["O", 0.5443, 0.1881, 0.8908], ["O", 0.0032, 0.4969, 0.9596], ["Ga", 0.2402, 0.7886, 0.9396], ["O", 0.5286, 0.3324, 0.7976], ["O", 0.106, 0.9291, 0.9003], ["O", 0.3296, 0.6998, 0.6471], ["O", 0.8068, 0.6145, 0.9619], ["O", 0.312, 0.9676, 0.8576], ["Ga", 0.8311, 0.3298, 0.7686], ["Ga", 0.1567, 0.0442, 0.9379], ["O", 0.0621, 0.7502, 0.8463], ["O", 0.9319, 0.9631, 0.7963], ["O", 0.5838, 0.1882, 0.9697], ["O", 0.9685, 0.6397, 0.6927], ["O", 0.1408, 0.3612, 0.6477], ["Ga", 0.1844, 0.7981, 0.8809], ["O", 0.8545, 0.8414, 0.8535], ["O", 0.1592, 0.845, 0.6466], ["O", 0.3221, 0.1348, 0.7481], ["Ga", 0.2141, 0.392, 0.6847], ["Ga", 0.8045, 0.7941, 0.814], ["O", 0.3081, 0.1864, 0.9599], ["Sc", 0.2682, 0.1219, 0.8752], ["O", 0.1901, 0.3615, 0.9612], ["Ga", 0.647, 0.4799, 0.7724], ["O", 0.8474, 0.1531, 0.6482], ["Ga", 0.9139, 0.0661, 0.6741], ["O", 0.1014, 0.854, 0.7871], ["Ga", 0.1474, 0.5285, 0.7383], ["Ga", 0.6957, 0.8206, 0.7185], ["O", 0.7937, 0.1267, 0.7591], ["Ga", 0.9508, 0.1792, 0.7351], ["Ga", 0.5074, 0.8239, 0.6613], ["O", 0.4098, 0.8176, 0.8141], ["O", 0.9828, 0.3631, 0.745], ["Ga", 0.256, 0.5245, 0.8748], ["O", 0.2422, 0.4698, 0.912], ["O", 0.8418, 0.0024, 0.7105], ["O", 0.2957, 0.6761, 0.959], ["O", 0.5191, 0.7606, 0.698], ["O", 0.6875, 0.8213, 0.9576], ["O", 0.6063, 0.286, 0.6467], ["O", 0.5042, 0.4745, 0.9109], ["Ga", 0.7202, 0.2142, 0.9431], ["O", 0.6446, 0.7893, 0.6463], ["O", 0.295, 0.8427, 0.6989], ["Ga", 0.5039, 0.4701, 0.872], ["O", 0.7808, 0.7561, 0.6932], ["O", 0.3567, 0.0167, 0.8039], ["O", 0.3966, 0.5524, 0.7991], ["O", 0.6357, 0.4725, 0.6891], ["O", 0.3964, 0.2965, 0.8537], ["O", 0.497, 0.452, 0.7506], ["Ga", 0.954, 0.3337, 0.6662], ["Ga", 0.6099, 0.1553, 0.6751], ["O", 0.0197, 0.2445, 0.6944], ["O", 0.4887, 0.4963, 0.962], ["Ga", 0.4405, 0.5859, 0.7582], ["O", 0.233, 0.2007, 0.9108], ["O", 0.4242, 0.9565, 0.7481], ["O", 0.0905, 0.1362, 0.7445], ["O", 0.5375, 0.9963, 0.6481], ["O", 0.5757, 0.9472, 0.8647], ["O", 0.7974, 0.6148, 0.6453], ["O", 0.7798, 0.3859, 0.9239], ["O", 0.8212, 0.6627, 0.9085], ["O", 0.8156, 0.9309, 0.9008], ["O", 0.1208, 0.26, 0.7973], ["Sc", 0.2652, 0.7817, 0.7803], ["Ga", 0.6553, 0.628, 0.6651], ["O", 0.8639, 0.1074, 0.8418], ["Ga", 0.9463, 0.672, 0.7665], ["O", 0.6046, 0.0288, 0.7039], ["Ga", 0.5507, 0.302, 0.8351], ["Ga", 0.7125, 0.3543, 0.8861], ["O", 0.347, 0.888, 0.909], ["O", 0.3226, 0.3235, 0.6978], ["Ga", 0.3374, 0.358, 0.9363], ["O", 0.7959, 0.3199, 0.6852], ["O", 0.0024, 0.0016, 0.6495], ["O", 0.1377, 0.4148, 0.8457]]}, "structure_after_r2scan": {"lattice_angstrom": [[9.567, 5.524, 0.0], [-9.567, 5.524, 0.0], [0.0, 0.0, 46.174]], "sites_fractional": [["Ga", 0.996, 0.4966, 0.6071], ["Ga", 0.1655, 0.8329, 0.6068], ["Ga", 0.9965, 0.9982, 0.6079], ["Ga", 0.1651, 0.3355, 0.6091], ["Ga", 0.3301, 0.6666, 0.6078], ["Ga", 0.3326, 0.1683, 0.6072], ["Ga", 0.4954, 0.4958, 0.608], ["Ga", 0.6636, 0.8238, 0.6063], ["Ga", 0.5031, 0.9998, 0.6084], ["Ga", 0.6586, 0.3267, 0.6082], ["Ga", 0.8299, 0.6579, 0.6068], ["Ga", 0.8321, 0.1608, 0.6074], ["N", 0.1628, 0.6647, 0.5937], ["N", 0.3356, 0.0007, 0.5944], ["N", 0.1625, 0.1665, 0.5944], ["N", 0.3309, 0.5003, 0.5943], ["N", 0.4993, 0.8317, 0.5937], ["N", 0.4963, 0.3318, 0.5931], ["N", 0.6639, 0.6595, 0.593], ["N", 0.83, 0.994, 0.5941], ["N", 0.6679, 0.1646, 0.594], ["N", 0.8283, 0.4913, 0.5933], ["N", 0.9961, 0.8311, 0.5941], ["N", 0.9971, 0.33, 0.5939], ["Ga", 0.1662, 0.6662, 0.5515], ["Ga", 0.3343, 0.0005, 0.5518], ["Ga", 0.1661, 0.1672, 0.5519], ["Ga", 0.333, 0.4999, 0.5519], ["Ga", 0.4997, 0.8333, 0.5516], ["Ga", 0.4999, 0.3336, 0.5514], ["Ga", 0.666, 0.6652, 0.5512], ["Ga", 0.833, 0.9993, 0.5515], ["Ga", 0.6669, 0.1667, 0.5518], ["Ga", 0.8324, 0.4983, 0.5514], ["Ga", 0.9991, 0.833, 0.5516], ["Ga", 0.9998, 0.3329, 0.5517], ["N", 0.0, 0.5, 0.5375], ["N", 0.1667, 0.8333, 0.5375], ["N", 0.0, 0.0, 0.5375], ["N", 0.1667, 0.3333, 0.5375], ["N", 0.3333, 0.6667, 0.5375], ["N", 0.3333, 0.1667, 0.5375], ["N", 0.5, 0.5, 0.5375], ["N", 0.6667, 0.8333, 0.5375], ["N", 0.5, 0.0, 0.5375], ["N", 0.6667, 0.3333, 0.5375], ["N", 0.8333, 0.6667, 0.5375], ["N", 0.8333, 0.1667, 0.5375], ["Ga", 0.0, 0.5, 0.4952], ["Ga", 0.1667, 0.8333, 0.4952], ["Ga", 0.0, 0.0, 0.4952], ["Ga", 0.1667, 0.3333, 0.4952], ["Ga", 0.3333, 0.6667, 0.4952], ["Ga", 0.3333, 0.1667, 0.4952], ["Ga", 0.5, 0.5, 0.4952], ["Ga", 0.6667, 0.8333, 0.4952], ["Ga", 0.5, 0.0, 0.4952], ["Ga", 0.6667, 0.3333, 0.4952], ["Ga", 0.8333, 0.6667, 0.4952], ["Ga", 0.8333, 0.1667, 0.4952], ["N", 0.1667, 0.6667, 0.4813], ["N", 0.3333, 1.0, 0.4813], ["N", 0.1667, 0.1667, 0.4813], ["N", 0.3333, 0.5, 0.4813], ["N", 0.5, 0.8333, 0.4813], ["N", 0.5, 0.3333, 0.4813], ["N", 0.6667, 0.6667, 0.4813], ["N", 0.8333, 1.0, 0.4813], ["N", 0.6667, 0.1667, 0.4813], ["N", 0.8333, 0.5, 0.4813], ["N", 0.0, 0.8333, 0.4813], ["N", 1.0, 0.3333, 0.4813], ["Ga", 0.1667, 0.6667, 0.4389], ["Ga", 0.3333, 1.0, 0.4389], ["Ga", 0.1667, 0.1667, 0.4389], ["Ga", 0.3333, 0.5, 0.4389], ["Ga", 0.5, 0.8333, 0.4389], ["Ga", 0.5, 0.3333, 0.4389], ["Ga", 0.6667, 0.6667, 0.4389], ["Ga", 0.8333, 1.0, 0.4389], ["Ga", 0.6667, 0.1667, 0.4389], ["Ga", 0.8333, 0.5, 0.4389], ["Ga", 0.0, 0.8333, 0.4389], ["Ga", 1.0, 0.3333, 0.4389], ["N", 0.0, 0.5, 0.425], ["N", 0.1667, 0.8333, 0.425], ["N", 0.0, 0.0, 0.425], ["N", 0.1667, 0.3333, 0.425], ["N", 0.3333, 0.6667, 0.425], ["N", 0.3333, 0.1667, 0.425], ["N", 0.5, 0.5, 0.425], ["N", 0.6667, 0.8333, 0.425], ["N", 0.5, 0.0, 0.425], ["N", 0.6667, 0.3333, 0.425], ["N", 0.8333, 0.6667, 0.425], ["N", 0.8333, 0.1667, 0.425], ["Ga", 0.0, 0.5, 0.3827], ["Ga", 0.1667, 0.8333, 0.3827], ["Ga", 0.0, 0.0, 0.3827], ["Ga", 0.1667, 0.3333, 0.3827], ["Ga", 0.3333, 0.6667, 0.3827], ["Ga", 0.3333, 0.1667, 0.3827], ["Ga", 0.5, 0.5, 0.3827], ["Ga", 0.6667, 0.8333, 0.3827], ["Ga", 0.5, 0.0, 0.3827], ["Ga", 0.6667, 0.3333, 0.3827], ["Ga", 0.8333, 0.6667, 0.3827], ["Ga", 0.8333, 0.1667, 0.3827], ["N", 0.1667, 0.6667, 0.3688], ["N", 0.3333, 1.0, 0.3688], ["N", 0.1667, 0.1667, 0.3688], ["N", 0.3333, 0.5, 0.3688], ["N", 0.5, 0.8333, 0.3688], ["N", 0.5, 0.3333, 0.3688], ["N", 0.6667, 0.6667, 0.3688], ["N", 0.8333, 1.0, 0.3688], ["N", 0.6667, 0.1667, 0.3688], ["N", 0.8333, 0.5, 0.3688], ["N", 0.0, 0.8333, 0.3688], ["N", 1.0, 0.3333, 0.3688], ["H", 0.3333, 1.0, 0.3467], ["H", 0.1667, 0.1667, 0.3467], ["H", 0.3333, 0.5, 0.3467], ["H", 0.5, 0.8333, 0.3467], ["H", 0.6667, 0.6667, 0.3467], ["H", 0.6667, 0.1667, 0.3467], ["H", 0.8333, 0.5, 0.3467], ["H", 0.0, 0.8333, 0.3467], ["H", 1.0, 0.3333, 0.3467], ["Ga", 0.0008, 0.5006, 0.0], ["Ga", 0.1694, 0.8444, 0.0001], ["Ga", 0.9993, 0.002, 0.9971], ["Ga", 0.1724, 0.3369, 0.0004], ["Ga", 0.3326, 0.674, 0.9991], ["Ga", 0.3347, 0.1727, 0.9983], ["Ga", 0.4992, 0.5015, 0.001], ["Ga", 0.6699, 0.833, 0.9979], ["Ga", 0.5146, 0.0252, 0.0005], ["Ga", 0.6605, 0.3217, 0.0014], ["Ga", 0.8325, 0.6611, 0.0003], ["Ga", 0.8424, 0.169, 0.0016], ["N", 0.1657, 0.6735, 0.0135], ["N", 0.3403, 0.0088, 0.0134], ["N", 0.1649, 0.1662, 0.0136], ["N", 0.3358, 0.5093, 0.0143], ["N", 0.5043, 0.844, 0.0104], ["N", 0.5005, 0.3345, 0.0142], ["N", 0.6684, 0.6683, 0.0137], ["N", 0.8348, 0.9979, 0.0133], ["N", 0.6809, 0.1701, 0.0176], ["N", 0.8305, 0.4927, 0.0137], ["N", 0.998, 0.8347, 0.0128], ["N", 0.0066, 0.3378, 0.0141], ["Ga", 0.1664, 0.6675, 0.0559], ["Ga", 0.3344, 0.0017, 0.0559], ["Ga", 0.1658, 0.166, 0.0556], ["Ga", 0.3333, 0.5011, 0.0562], ["Ga", 0.501, 0.835, 0.055], ["Ga", 0.4995, 0.333, 0.0562], ["Ga", 0.6668, 0.6671, 0.0559], ["Ga", 0.8338, 0.9994, 0.0557], ["Ga", 0.6686, 0.167, 0.0581], ["Ga", 0.8329, 0.4985, 0.0561], ["Ga", 0.9994, 0.8341, 0.0555], ["Ga", 0.0008, 0.3339, 0.0562], ["N", 0.0, 0.5, 0.0701], ["N", 0.1667, 0.8333, 0.0701], ["N", 0.0, 0.0, 0.0701], ["N", 0.1667, 0.3333, 0.0701], ["N", 0.3333, 0.6667, 0.0701], ["N", 0.3333, 0.1667, 0.0701], ["N", 0.5, 0.5, 0.0701], ["N", 0.6667, 0.8333, 0.0701], ["N", 0.5, 0.0, 0.0701], ["N", 0.6667, 0.3333, 0.0701], ["N", 0.8333, 0.6667, 0.0701], ["N", 0.8333, 0.1667, 0.0701], ["Ga", 0.0, 0.5, 0.1125], ["Ga", 0.1667, 0.8333, 0.1125], ["Ga", 0.0, 0.0, 0.1125], ["Ga", 0.1667, 0.3333, 0.1125], ["Ga", 0.3333, 0.6667, 0.1125], ["Ga", 0.3333, 0.1667, 0.1125], ["Ga", 0.5, 0.5, 0.1125], ["Ga", 0.6667, 0.8333, 0.1125], ["Ga", 0.5, 0.0, 0.1125], ["Ga", 0.6667, 0.3333, 0.1125], ["Ga", 0.8333, 0.6667, 0.1125], ["Ga", 0.8333, 0.1667, 0.1125], ["N", 0.1667, 0.6667, 0.1264], ["N", 0.3333, 1.0, 0.1264], ["N", 0.1667, 0.1667, 0.1264], ["N", 0.3333, 0.5, 0.1264], ["N", 0.5, 0.8333, 0.1264], ["N", 0.5, 0.3333, 0.1264], ["N", 0.6667, 0.6667, 0.1264], ["N", 0.8333, 1.0, 0.1264], ["N", 0.6667, 0.1667, 0.1264], ["N", 0.8333, 0.5, 0.1264], ["N", 0.0, 0.8333, 0.1264], ["N", 1.0, 0.3333, 0.1264], ["Ga", 0.1667, 0.6667, 0.1687], ["Ga", 0.3333, 1.0, 0.1687], ["Ga", 0.1667, 0.1667, 0.1687], ["Ga", 0.3333, 0.5, 0.1687], ["Ga", 0.5, 0.8333, 0.1687], ["Ga", 0.5, 0.3333, 0.1687], ["Ga", 0.6667, 0.6667, 0.1687], ["Ga", 0.8333, 1.0, 0.1687], ["Ga", 0.6667, 0.1667, 0.1687], ["Ga", 0.8333, 0.5, 0.1687], ["Ga", 0.0, 0.8333, 0.1687], ["Ga", 1.0, 0.3333, 0.1687], ["N", 0.0, 0.5, 0.1826], ["N", 0.1667, 0.8333, 0.1826], ["N", 0.0, 0.0, 0.1826], ["N", 0.1667, 0.3333, 0.1826], ["N", 0.3333, 0.6667, 0.1826], ["N", 0.3333, 0.1667, 0.1826], ["N", 0.5, 0.5, 0.1826], ["N", 0.6667, 0.8333, 0.1826], ["N", 0.5, 0.0, 0.1826], ["N", 0.6667, 0.3333, 0.1826], ["N", 0.8333, 0.6667, 0.1826], ["N", 0.8333, 0.1667, 0.1826], ["Ga", 0.0, 0.5, 0.225], ["Ga", 0.1667, 0.8333, 0.225], ["Ga", 0.0, 0.0, 0.225], ["Ga", 0.1667, 0.3333, 0.225], ["Ga", 0.3333, 0.6667, 0.225], ["Ga", 0.3333, 0.1667, 0.225], ["Ga", 0.5, 0.5, 0.225], ["Ga", 0.6667, 0.8333, 0.225], ["Ga", 0.5, 0.0, 0.225], ["Ga", 0.6667, 0.3333, 0.225], ["Ga", 0.8333, 0.6667, 0.225], ["Ga", 0.8333, 0.1667, 0.225], ["N", 0.1667, 0.6667, 0.2389], ["N", 0.3333, 1.0, 0.2389], ["N", 0.1667, 0.1667, 0.2389], ["N", 0.3333, 0.5, 0.2389], ["N", 0.5, 0.8333, 0.2389], ["N", 0.5, 0.3333, 0.2389], ["N", 0.6667, 0.6667, 0.2389], ["N", 0.8333, 1.0, 0.2389], ["N", 0.6667, 0.1667, 0.2389], ["N", 0.8333, 0.5, 0.2389], ["N", 0.0, 0.8333, 0.2389], ["N", 1.0, 0.3333, 0.2389], ["H", 0.3333, 1.0, 0.2609], ["H", 0.1667, 0.1667, 0.2609], ["H", 0.3333, 0.5, 0.2609], ["H", 0.5, 0.8333, 0.2609], ["H", 0.6667, 0.6667, 0.2609], ["H", 0.6667, 0.1667, 0.2609], ["H", 0.8333, 0.5, 0.2609], ["H", 0.0, 0.8333, 0.2609], ["H", 1.0, 0.3333, 0.2609], ["O", 0.1363, 0.0612, 0.8407], ["Ga", 0.4701, 0.3212, 0.6724], ["O", 0.6674, 0.0499, 0.923], ["O", 0.4587, 0.1608, 0.693], ["O", 0.1052, 0.6698, 0.7513], ["O", 0.181, 0.8884, 0.9605], ["Ga", 0.8072, 0.4917, 0.6756], ["Ga", 0.9174, 0.8337, 0.8901], ["Ga", 0.3283, 0.0183, 0.7163], ["O", 0.1612, 0.5877, 0.8017], ["Ga", 0.1733, 0.0073, 0.6616], ["Ga", 0.9111, 0.5793, 0.9329], ["Ga", 0.0245, 0.1213, 0.8218], ["O", 0.615, 0.7551, 0.7526], ["O", 0.9397, 0.8111, 0.7436], ["Ga", 0.4744, 0.6988, 0.8254], ["Ga", 0.8052, 0.9932, 0.9382], ["Ga", 0.8122, 0.2402, 0.8361], ["O", 0.616, 0.1712, 0.8318], ["Ga", 0.6314, 0.0826, 0.7416], ["Ga", 0.2049, 0.442, 0.8066], ["Ga", 0.2997, 0.2919, 0.739], ["Ga", 0.0459, 0.9754, 0.7648], ["O", 0.8899, 0.3678, 0.807], ["O", 0.1812, 0.5345, 0.6972], ["Sc", 0.1608, 0.685, 0.6726], ["Ga", 0.5291, 0.0147, 0.8968], ["O", 0.4867, 0.485, 0.6481], ["O", 0.4446, 0.5912, 0.8601], ["O", 0.0893, 0.6729, 0.9158], ["O", 0.9891, 0.0067, 0.956], ["O", 0.6605, 0.8189, 0.8251], ["O", 0.9929, 0.5014, 0.6476], ["O", 0.219, 0.6611, 0.866], ["Sc", 0.6594, 0.6309, 0.9373], ["O", 0.6304, 0.2253, 0.7611], ["O", 0.8127, 0.4885, 0.7584], ["Ga", 0.4688, 0.9816, 0.8343], ["O", 0.3129, 0.1726, 0.6471], ["Ga", 0.7456, 0.9335, 0.8604], ["O", 0.6647, 0.4549, 0.8599], ["O", 0.2626, 0.4366, 0.746], ["O", 0.3407, 0.6882, 0.7504], ["O", 0.7904, 0.6481, 0.7935], ["Ga", 0.4548, 0.1608, 0.7772], ["Ga", 0.9615, 0.7933, 0.7046], ["O", 0.8677, 0.3755, 0.8648], ["Ga", 0.1689, 0.9224, 0.8254], ["Ga", 0.1607, 0.4951, 0.9435], ["O", 0.1384, 0.9639, 0.7002], ["Sc", 0.0466, 0.5461, 0.8384], ["O", 0.843, 0.161, 0.9612], ["Ga", 0.4234, 0.8211, 0.7213], ["O", 0.548, 0.1885, 0.8907], ["O", 0.0044, 0.4966, 0.9595], ["Ga", 0.2418, 0.7895, 0.9394], ["O", 0.5327, 0.3338, 0.7978], ["O", 0.1082, 0.9288, 0.9003], ["O", 0.332, 0.7019, 0.6472], ["O", 0.8089, 0.615, 0.9617], ["O", 0.316, 0.9686, 0.8575], ["Ga", 0.836, 0.3312, 0.7686], ["Ga", 0.1587, 0.0453, 0.9376], ["O", 0.0665, 0.7509, 0.8461], ["O", 0.936, 0.9655, 0.7963], ["O", 0.5864, 0.1887, 0.9692], ["O", 0.9717, 0.6423, 0.6924], ["O", 0.1449, 0.3638, 0.6478], ["Ga", 0.1882, 0.7992, 0.8807], ["O", 0.8584, 0.843, 0.8535], ["O", 0.1605, 0.8455, 0.6465], ["O", 0.3271, 0.1372, 0.7481], ["Ga", 0.2182, 0.3943, 0.6848], ["Ga", 0.8082, 0.7966, 0.8141], ["O", 0.3101, 0.1869, 0.9597], ["Sc", 0.271, 0.1211, 0.8752], ["O", 0.1923, 0.3627, 0.9611], ["Ga", 0.6518, 0.4812, 0.7727], ["O", 0.8524, 0.1556, 0.6481], ["Ga", 0.9173, 0.0685, 0.6745], ["O", 0.1067, 0.8561, 0.7869], ["Ga", 0.1523, 0.5312, 0.7383], ["Ga", 0.6997, 0.8225, 0.7186], ["O", 0.7973, 0.1277, 0.759], ["Ga", 0.9553, 0.1816, 0.7353], ["Ga", 0.5098, 0.8249, 0.6615], ["O", 0.4123, 0.8179, 0.8144], ["O", 0.9873, 0.3659, 0.7447], ["Ga", 0.2603, 0.5264, 0.8748], ["O", 0.2447, 0.4717, 0.9119], ["O", 0.8443, 0.0049, 0.7107], ["O", 0.2964, 0.6767, 0.959], ["O", 0.5225, 0.7626, 0.6982], ["O", 0.6903, 0.8212, 0.9577], ["O", 0.6081, 0.2866, 0.6466], ["O", 0.5071, 0.4741, 0.9107], ["Ga", 0.7226, 0.2146, 0.9426], ["O", 0.6451, 0.7884, 0.6461], ["O", 0.2985, 0.8444, 0.6991], ["Ga", 0.5073, 0.4696, 0.8719], ["O", 0.784, 0.7574, 0.6932], ["O", 0.3608, 0.0184, 0.8038], ["O", 0.4001, 0.5547, 0.7991], ["O", 0.6381, 0.4727, 0.689], ["O", 0.3997, 0.2955, 0.8538], ["O", 0.5016, 0.4536, 0.751], ["Ga", 0.9582, 0.3355, 0.6664], ["Ga", 0.6128, 0.1564, 0.6751], ["O", 0.0241, 0.2468, 0.6945], ["O", 0.4915, 0.4988, 0.9618], ["Ga", 0.4447, 0.5877, 0.7583], ["O", 0.236, 0.2017, 0.9106], ["O", 0.4283, 0.9586, 0.7481], ["O", 0.0945, 0.1376, 0.7445], ["O", 0.5406, 0.9973, 0.648], ["O", 0.5787, 0.9475, 0.8647], ["O", 0.7989, 0.6149, 0.6453], ["O", 0.7832, 0.3866, 0.9237], ["O", 0.823, 0.6618, 0.9081], ["O", 0.8174, 0.9305, 0.9008], ["O", 0.1247, 0.2614, 0.7973], ["Sc", 0.2693, 0.7833, 0.7805], ["Ga", 0.6575, 0.6283, 0.6653], ["O", 0.8683, 0.1088, 0.8421], ["Ga", 0.9506, 0.6737, 0.7666], ["O", 0.6085, 0.0315, 0.7041], ["Ga", 0.5544, 0.3017, 0.8352], ["Ga", 0.7163, 0.3545, 0.8859], ["O", 0.3498, 0.8889, 0.909], ["O", 0.3257, 0.3244, 0.6979], ["Ga", 0.3399, 0.3592, 0.9361], ["O", 0.7985, 0.3208, 0.6849], ["O", 0.0054, 0.0038, 0.6496], ["O", 0.1418, 0.4168, 0.8456]]}, "definitions": "The barrier for holes is the channel's valence edge less the insulator's, and that for electrons is the insulator's conduction edge less the channel's. By our own rule, the glass's valence edge passes over one filled level for every 20 anions, which in oxides usually puts it 0.2 to 0.7 eV under the highest, and with nitrogen can put it further. Its conduction edge passes over up to as many empty levels that are spread over fewer than ten atoms.", "run_times": ["r²SCAN and HSE06 on the channel's crystal (4 atoms): 11 s on 16 vCPUs (Intel Xeon).", "melt, quench and vibrations of the glass with PET-MAD, 6 runs (125 atoms): 2,678 to 3,683 s each on 4 vCPUs (AMD EPYC).", "r²SCAN relaxation of the glass in the DFT code, 6 runs (125 atoms): 161 to 437 s each on 16 vCPUs (AMD EPYC, Intel Xeon).", "levels of the glass in the DFT code, once with HSE06 and twice with dielectric-dependent PBE0, 6 runs (125 atoms): 468 to 979 s each on 16 vCPUs (AMD EPYC, Intel Xeon).", "melt and quench of the insulator on the channel with PET-MAD, 10 runs (302 atoms): 877 to 12,246 s each on 16 vCPUs (AMD EPYC, Intel Xeon).", "r²SCAN relaxation of the stack in the DFT code, 10 runs (392 atoms): 328 to 1,201 s each on 16 vCPUs (AMD EPYC, Intel Xeon)."]}